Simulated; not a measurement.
{"formula": "Y3Cu4Zn4", "space_group": "Immm", "property": "optical response and colour of a metal", "method": {"name": "r²SCAN", "program": "dft", "known_error": "In our tests on 21 metals, its reflectance near 633 nm missed the measured one by 4 percentage points in the median, but by 19 to 28 in copper, TiN and AuAl₂, and in an earlier test by 38 in VN."}, "notes": ["The spectrum is that of independent particles, without local fields or spin–orbit coupling. The free electrons' damping isn't calculated, but taken as 0.1 eV. The transitions between bands are smeared by 0.1 eV, and their lifetimes, which would smooth peaks and dips, are left out.", "A reflectance is a flat surface's at normal incidence, and the colour is that of its mirror reflection in daylight. They and ε are means over polarisations. The film is free-standing and has that mean ε, and the sunlight is AM1.5G. The sphere is far smaller than the wavelength, and a value for a range is a mean over photon energy.", "r²SCAN puts the filled d bands of Cu too high, so any transitions from them begin too low, in a true metal by some tenths of an eV.", "The lowest plasmon is taken as the first energy at which ε₁ rises through zero with an ε₂ under 2, or under 5 if that zero is sharp. The strongest peak of energy loss can lie far higher. Over 8 eV ε₁ often grazes zero, so the plasmon can be many eV wide, and another zero could have counted. Its energy hasn't been tested against measurement."], "structure": {"cell": {"a": 3.731, "b": 4.138, "c": 25.758}, "sites": [["Y", "2a", 0, 0, 0], ["Y", "4j", 0.5, 0, 0.352], ["Cu", "4i", 0, 0, 0.4526], ["Cu", "4j", 0.5, 0, 0.1911], ["Zn", "4i", 0, 0, 0.253], ["Zn", "4j", 0.5, 0, 0.0967]], "relaxed_in": "r²SCAN", "starting_structure": "a calculated one from the Alexandria database"}, "values": {"unscreened_plasma_energy_of_free_electrons_eV": 5.09, "least_unscreened_plasma_energy_over_polarisations_eV": 4.28, "polarisation_of_plasmon_and_onset": "along a", "lowest_plasmon_eV": 13.03, "interband_onset_eV": null, "reflectance_percent": {"450 nm": 49, "550 nm": 72, "633 nm": 78, "650 nm": 78}, "permittivity_at_633_nm": {"ε1": -13, "ε2": 8.0}, "interband_ε2": {"0.5 eV": 111, "0.75 eV": 57, "1 eV": 33, "1.25 eV": 23, "1.5 eV": 14, "2 eV": 7.3, "3 eV": 4.4, "5 eV": 6.5}, "plasmonic_quality_−ε1/ε2_at_633_nm": 1.7, "colour_CIELAB": {"L*": 88, "a*": -3, "b*": 19, "C*": 19}, "sunlight_absorbed_by_an_opaque_piece_percent": 26, "daylight_through_a_10_nm_film_percent": 46, "width_of_hyperbolic_range_eV": 0.0, "absorption_of_a_small_sphere_in_water_um2_per_um3": {"400 to 700 nm": 37, "700 to 1350 nm": 3.0}, "mean_interband_ε2_from_800_to_2500_nm": 41}, "ground_state": {"method": "r²SCAN", "program": "dft", "energy_above_hull_meV_per_atom": 38, "magnetic_order": "none"}, "notes_on_the_results": {"notes": ["The free electrons' plasma energy is 5.09 eV (5.5 along a, 5.4 along b and 4.3 along c). The plasmon is given for light polarised along a, where the crystal conducts best. With the transitions between bands, the lowest plasmon lies at 13.03 eV, where that polarisation's ε₁ rises through zero and ε₂, with the free electrons' part, is 0.56. By axis, the lowest plasmons are: none under 8 eV along a, 3.06 eV along b and none under 8 eV (a zero at 3.00 eV is too damped) along c.", "Up to 8 eV, the mean ε₂ of the transitions between bands has a local peak of 8.0 at 4.2 eV. For light polarised along a, the ε₂ of the transitions between bands is already over 1 at 0.3 eV, the lowest energy that is looked at, so no onset is given. A clear window, in which it stays under 1 just above the plasmon, is looked for only where the plasmon lies under 5 eV.", "At 633 nm, depending on the polarisation, it reflects 73% along a, 81% along b and 80% along c, a contrast of 8 points.", "Between 0.5 and 5 eV, a small sphere of it in water absorbs with its most prominent peak at 2.68 eV, where its cross-section for each volume is 65 μm² per μm³ and ε is −2.4 + 3.2i for the polarisation that absorbs most. The sphere's plasmon needs ε₁ near −3.5 and a small ε₂.", "From 3.00 eV to 4.30 eV, ε₁ is negative for one polarisation and positive for another. But to count as hyperbolic it has to be larger in size than ε₂ in both, and no such range is 0.05 eV wide. Within that stretch it comes nearest at 3.16 eV, where ε is −2.0 + 5.7i along a, 1.5 + 4.2i along b and 1.3 + 4.1i along c."]}, "run_times": {"this_property": ["r²SCAN single point with independent-particle optics (11 atoms, 288 k-points, 159 bands, k·p interpolation between the k-points): 2.4 min on 4 vCPUs (AMD EPYC)."]}}